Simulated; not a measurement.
{"formula": "Ag4P2S7", "space_group": "C2/c", "property": "point defect", "of": {"defect": "O on S's site", "site": ["S", "4e", 0, -0.0024, 0.25]}, "method": {"name": "r²SCAN supercell at one k-point, searched from several starting structures in PBEsol, corrected for its size, and set against HSE06's band edges", "program": "VASP 6.6.1, with our DFT code for the band edges and the permittivity, and pydefect 0.10.1 for the correction"}, "notes": ["O₂ is taken as no richer than at 1000 K and 1 bar, and all else is at 0 K.", "An electron that might trap itself beside it wasn't sought. Only the nearest neighbours are listed, so longer bonds may be left out. HSE06 often makes so wide a gap too narrow, by a few tenths of an eV or, in the widest, by over 2 eV, so levels may lie further from one edge or both than is given, and one just inside the true gap may be missed. The edges' error also passes into the formation energies of charged states, and of those with a shallow or localised carrier.", "The remaining notes are on the crystal's structure and ground state.", "r²SCAN puts Cu's and Ag's filled d levels too high, so such a compound's gap is typically 0.6 to 1.1 eV too narrow, and can close."], "caution": "Some of these results are doubtful; see the notes after them.", "structure": {"cell": {"a": 10.881, "b": 6.547, "c": 16.333, "beta": 106.73}, "sites": [["Ag", "8f", 0.0394, 0.2153, 0.0538], ["Ag", "8f", 0.2421, 0.2084, 0.662], ["P", "8f", 0.1088, 0.1779, 0.8567], ["S", "4e", 0, -0.0024, 0.25], ["S", "8f", 0.0047, 0.3654, 0.5993], ["S", "8f", 0.1731, 0.064, 0.4359], ["S", "8f", 0.2439, 0.1786, 0.1766]], "relaxed_in": "r²SCAN", "starting_structure": "a measured one from the Crystallography Open Database"}, "values": {"host_band_gap_eV": 2.9, "stable_charges": [0], "further_charges_may_be_stable": true, "transition_levels": [], "formation_energy_with_fermi_level_at_valence_band_top_eV": {"0": 0.07}, "formation_energy_with_fermi_level_in_mid_gap_eV": 0.07, "growth_for_these_energies": {"favours_the_defect": "most", "chemical_potentials_from_elements_at_0_K_eV": {"O": -2.64, "S": 0.0}, "in_equilibrium_with": ["solid Ag₃PS₄ from the Materials Project", "solid P₂O₅ from the Materials Project"]}}, "ground_state": {"method": "r²SCAN", "program": "our DFT code", "energy_above_hull_meV_per_atom": 0, "magnetic_order": "none"}, "notes_on_the_results": {"notes": ["Charges from +2 to −2 were calculated, in a supercell of 78 atoms whose images lie 10.9 Å apart. There, at one mean-value k-point, away from Γ, VASP relaxed 19 defect structures with PBEsol, and then, with r²SCAN, the best at each charge that the defect held. A relaxation stops, often at its first step in the second functional, once it is predicted to gain under 4 meV more in the first or 8 meV in the second, and that gain is counted. One that runs out of steps may have up to 50 meV left. The size correction (after Kumagai and Oba) uses a static permittivity of 8.6 to 11.7 by axis. Of three sites it is on the one that is lowest at a charge of 0, by 0.65 and 0.90 eV in PBEsol. Its other charges were started only there, and on another site its levels may differ. Of the four sites that S has, only three were calculated.", "Aligned by the mean electrostatic potential, HSE06's valence-band top lies 0.48 eV below r²SCAN's, and its conduction-band bottom 0.23 eV above r²SCAN's, whose gap is 2.19 eV with the supercell's settings. Unless it is said below, a deep level stays put while those edges move, so its depth changes by that edge's shift.", "At a charge of 0, it has 2 P at 1.63 Å, where S had 2 P at 2.14 Å, and lies 0.7 Å off the site. At a charge of −2, it has 1 P at 1.48 Å, where S had 2 P at 2.14 Å (of which 1 P is now 3.52 Å away), and lies 0.6 Å off the site, and one P atom has moved 1.4 Å away from the defect's site.", "The following capture's numbers are only for information, and aren't settled, since the energy of one of its two charges isn't. At a charge of −2 the defect can capture a hole from the valence-band top, which frees 1.92 eV. The atoms then rearrange, by 18.6 amu^½ Å in mass-weighted distance, and give 0.61 eV to phonons, so the emission peaks at 1.31 eV. Of that relaxation, 0.24 eV is the correction for the cell's size, mostly for the ions' polarisation beyond it. The motion and its forces are only those within the cell. An atom moves by 1.5 Å or more, so that distance is too long if a like site lies nearer. By the forces that set off that motion, the phonons' mean energy is 34 meV, and so the Huang–Rhys factor is 18. That makes the band 0.34 eV wide at half its height in the cold, and 0.45 eV at 300 K. The two states' parabolas cross 0.70 eV up, which is the classical barrier to capture without light. Any error in HSE06's gap passes into these energies. This capture is at the level (−1/−2), 1.92 eV above the valence-band top and 0.98 eV below the conduction-band bottom. That isn't among the levels above, since the state at a charge of −1 misses being stable by 0.29 eV where it comes nearest. In that state, with one unpaired electron and 51% of the atoms' spin on one P and one S, it has 2 P at 1.63 Å, where S had 2 P at 2.14 Å, and lies 0.7 Å off the site.", "At a charge of −2, but for the move of the conduction-band bottom to HSE06's, electrons are bound hardly more deeply than in the perfect crystal, if at all, and may lie on the host. So that charge isn't counted. Whether a charge more negative than 0 is stable isn't known, since that turns on an energy that this method can't give.", "These numbers aren't settled, and are only for information. With the Fermi level at the valence-band top, the formation energy came out at 2.58 eV at a charge of −1 and 4.50 eV at −2. Counted from the valence-band top, the runs put the level (0/−2) at 2.21 eV.", "With the Fermi level at the valence-band top, the formation energy is 2.24 eV at a charge of +2. By these runs that charge is never stable, and in a larger cell the defect may not keep it."], "on_the_method": {"known_error": "This sort of defect wasn't checked systematically, but donors' levels deeper than 0.1 eV were 0.4 eV from measured ones on average, and anion vacancies' 0.6 eV; formation energies were 0.5 eV off for Schottky and Frenkel pairs, nearly all in halides, and a like calculation of neutral oxygen vacancies was 0.8 eV off."}}, "run_times": {"this_property": ["Our DFT code, r²SCAN single point (26 atoms, 15 k-points): 15 s on 4 vCPUs (AMD EPYC).", "Our DFT code, HSE06 single point with band energies (26 atoms, 15 k-points, bands at 2 k-points): 4.5 min on 16 vCPUs (AMD EPYC).", "Our DFT code, r²SCAN single point with band energies (26 atoms, 36 k-points, bands at 4 k-points): 11 s on 16 vCPUs (AMD EPYC).", "Our DFT code, r²SCAN DFPT Γ-point phonons, permittivity and Born charges with their ground state (26 atoms, 32 k-points, further k-points of its own for the field's response): 2.5 min on 16 vCPUs (AMD EPYC).", "pydefect, finite-size charge corrections, 18 runs: 2 to 4 s each on 4 vCPUs (Intel Xeon), summing to 46 s.", "Its runs, timed or not, include those on the perfect crystal, and any on an element, but not those behind its hull of competing phases."]}}